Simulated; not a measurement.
{"material": "amorphous Al₇₂Zr₂₈ oxide", "nominal_atomic_percent": {"Al": 27.27, "O": 62.12, "Zr": 10.61}, "how_its_cells_were_made": "The learned potential PET-MAD-S 1.6 cooled 6 melts of about 102 atoms (starting temperature 3500 to 4200 K) at 76 to 93 K/ps, with its pressure corrected to DFT's, to 45% of their starting temperature, and then to 300 K in a few ps. VASP, in r²SCAN+rVV10 without spin, then relaxed each glass's atoms and volume at 0 K. Springs kept the hot anions from pairing. So fast a quench leaves more disorder than a real glass has, and the composition may really crystallise or unmix.", "cell": "Number 1 of 6. One cell's values scatter about the glass's.", "atoms_in_the_cell": {"Al": 28, "O": 64, "Zr": 11}, "structure": {"method": "A learned potential's quench, last relaxed in r²SCAN+rVV10 by our DFT code.", "cubic_cell_side_angstrom": 10.457, "positions_angstrom": {"Al": [[10.13, 6.86, 1.76], [1.23, 9.17, 3.57], [8.77, 4.36, 2.75], [9.26, 4.22, 9.89], [2.65, 6.9, 2.82], [7.11, 3.36, 5.24], [4.78, 5.44, 4.62], [3.84, 0.22, 8.74], [9.91, 1.94, 0.9], [0.37, 5.56, 4.32], [1.65, 5.64, 10.28], [6.75, 4.59, 0.73], [8.59, 7.41, 5.34], [4.0, 9.91, 3.12], [0.99, 1.14, 5.76], [0.63, 8.42, 6.17], [8.82, 10.37, 4.81], [4.32, 2.9, 6.6], [4.63, 2.36, 1.23], [1.61, 2.69, 8.84], [4.04, 5.1, 1.52], [9.05, 9.78, 1.88], [9.49, 4.9, 6.83], [4.1, 4.09, 9.15], [5.83, 0.61, 5.75], [7.5, 7.11, 9.67], [1.94, 8.18, 8.48], [10.05, 9.39, 9.33]], "O": [[9.52, 5.95, 3.15], [3.29, 9.21, 7.88], [10.42, 2.49, 9.72], [4.48, 1.24, 7.35], [0.61, 5.03, 6.02], [0.01, 5.7, 0.45], [7.18, 1.04, 7.13], [8.7, 9.06, 6.05], [1.28, 8.84, 10.03], [9.69, 1.14, 5.67], [4.97, 8.66, 2.32], [6.77, 1.05, 0.36], [6.37, 7.81, 0.33], [7.27, 7.58, 4.27], [4.19, 5.68, 8.15], [7.98, 2.9, 9.13], [2.03, 2.01, 4.68], [8.93, 1.18, 2.18], [6.16, 3.15, 1.61], [5.61, 2.39, 5.39], [0.41, 8.83, 7.8], [4.36, 10.37, 4.78], [8.85, 8.0, 1.52], [6.32, 4.95, 5.28], [4.64, 6.76, 5.84], [2.16, 7.49, 6.48], [2.36, 4.06, 9.95], [5.07, 4.91, 0.12], [8.35, 6.18, 6.56], [1.33, 9.83, 5.34], [2.96, 8.27, 3.99], [3.73, 4.34, 5.55], [10.07, 4.46, 8.36], [5.57, 3.68, 7.86], [2.94, 3.45, 7.73], [10.39, 3.8, 3.59], [6.59, 7.38, 8.14], [7.75, 3.2, 3.64], [7.28, 5.54, 2.09], [5.79, 10.16, 8.96], [9.03, 0.17, 8.5], [7.26, 9.74, 2.1], [3.52, 3.48, 2.05], [1.06, 7.75, 2.44], [9.89, 9.69, 3.5], [4.55, 2.4, 9.92], [8.44, 3.51, 6.39], [2.32, 1.11, 9.33], [8.94, 3.57, 1.11], [10.09, 10.4, 0.48], [10.36, 7.32, 5.03], [5.84, 9.34, 6.41], [2.76, 6.22, 1.12], [8.65, 8.32, 9.22], [7.19, 0.53, 4.45], [1.11, 1.94, 1.61], [2.32, 10.2, 2.55], [7.76, 5.37, 9.88], [4.86, 0.86, 2.18], [0.86, 1.94, 7.34], [1.81, 6.44, 8.74], [3.76, 10.01, 0.04], [1.99, 5.44, 3.64], [4.51, 6.0, 2.98]], "Zr": [[3.92, 8.71, 5.93], [5.71, 9.75, 0.6], [6.01, 5.74, 7.2], [1.84, 0.09, 0.58], [1.73, 3.13, 3.16], [7.04, 1.5, 2.56], [2.55, 5.51, 6.88], [9.28, 2.0, 7.68], [6.81, 7.56, 2.42], [6.34, 1.83, 8.9], [7.41, 9.4, 7.76]]}}, "density": {"method": "The volume that VASP's r²SCAN+rVV10 gave after the learned potential's quench.", "known_error": "It was 4% from the measured density (root mean square) in 45 oxide glasses and dense films.", "g_per_cm3": 4.04}, "thermal_conductivity": {"method": "Calculated by the harmonic theory of Allen and Feldman, in r²SCAN+rVV10 without spin, by our plane-wave PAW DFT code. That relaxed the cell's atoms again at its volume, to 0.003 eV/Å, and found its force constants by perturbation theory, at 500 eV and Γ. They were interpolated to 4×4×4 wavevectors, with the long-ranged forces of the Born charges. A mode's diffusivity sums its couplings to the others by the heat flux, and we gave that sum's delta function a Gaussian's standard deviation of 1.4 meV, which is four spacings of the lower half of the modes. The modes have Bose–Einstein statistics, and the structure is frozen at every temperature. Anharmonicity, the long free paths of sound waves, any electrons' heat and a film's interfaces are left out.", "known_error": "It usually reads low, and it failed its check on films. For about 55 bulk oxide glasses at room temperature, it gave a median 0.8 of the measured value, and 0.65 to 1.1 for eight in ten. About a quarter of those were measured as diffusivities, which we multiplied by our own heat capacities. For 19 oxide and nitride films the median was 0.8 too, but that range was 0.5 to 1.6, and it predicted the changes between one laboratory's films no better than assuming none. In–Zn and In–Ga–Zn oxides read 0.45 to 0.75, and no oxide of Hf or Zr could be checked. Other temperatures are nearly unchecked, and the cold values can be much lower still, as Si₃N₄'s was at 100 K.", "at_300_k_w_per_m_k": 1.24, "along_x_y_and_z_at_300_k_w_per_m_k": [1.2, 1.24, 1.26], "by_temperature_w_per_m_k": {"100 K": 0.48, "150 K": 0.752, "200 K": 0.964, "250 K": 1.12, "300 K": 1.24, "400 K": 1.38, "500 K": 1.47, "600 K": 1.52}}, "dielectric_response": {"method": "Perturbation theory in r²SCAN+rVV10 by our DFT code, on a shifted 2×2×2 mesh, with the ions' part from the harmonic modes at Γ. One soft mode can dominate that part in a cell.", "known_error": "These weren't themselves checked against measurements. In 356 oxide cells both constants were a median 2% above those of a method in VASP, whose static constant erred by about 25% against measured oxides. That one was 1.6 to 1.8 times too high for five of nine films with much La or Zr, and only 0.4 to 0.6 of the four highest measured constants, those of Nb₂O₅, SrTa₂O₆, LaLuO₃ and a bismuth borate.", "electronic_dielectric_constant": 3.45, "static_dielectric_constant": 13.0, "mean_born_charges_e": {"Al": 2.89, "O": -2.07, "Zr": 4.69}}, "run_times": ["r²SCAN+rVV10 relaxation, perturbation theory with a field and Allen–Feldman sums in our DFT code (103 atoms): 426 s on 16 vCPUs (AMD EPYC)."]}